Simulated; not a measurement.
{"formula": "Ca3Au8Sn3", "space_group": "C2/m", "property": "Bader charges", "method": {"name": "r²SCAN, with Bader's analysis of the density", "program": "our DFT code", "known_error": "In our tests on over 100 crystals, our DFT code's and VASP's mean charges of an element differed by 0.01 e in the median, and by about 0.3 e at most, in perchlorates, where our DFT code's match a calculation with all the electrons."}, "notes": ["Sites are numbered by element in the order of the structure's list, and are given only where an element's atoms differ by 0.05 e or more.", "A Bader charge is not an oxidation state: in a salt it's usually smaller, and in an alloy it also counts how the atoms share the space.", "Our own script averages the atoms' charges, and gives any maximum of the density on a bond between two like atoms of a non-metal or metalloid to those atoms.", "Electrons between the atoms, as in an electride, count as an atom's unless the density has a maximum there.", "The values leave out spin–orbit coupling."], "caution": "The crystal's structure or ground state is in some doubt; see the notes after the results.", "values": {"mean_charges_e": {"Ca": 1.48, "Au": -0.73, "Sn": 0.46}, "charges_of_unlike_sites_e": {"Au1": -0.63, "Au2": -0.95, "Au3": -0.77, "Au4": -0.56, "Sn1": 0.6, "Sn2": 0.4}, "mean_basin_volumes_Å3": {"Ca": 14.3, "Au": 25.1, "Sn": 21.8}}, "structure": {"cell": {"a": 16.738, "b": 4.661, "c": 9.642, "beta": 124.63}, "sites": [["Ca", "2a", 0, 0, 0], ["Ca", "4i", 0.2989, 0, 0.27], ["Au", "4i", 0.1295, 0, 0.8546], ["Au", "4i", 0.1349, 0, 0.4188], ["Au", "4i", 0.3423, 0, 0.9714], ["Au", "4i", 0.4981, 0, 0.681], ["Sn", "2c", 0, 0, 0.5], ["Sn", "4i", 0.3304, 0, 0.6854]], "relaxed_in": "r²SCAN", "starting_structure": "a calculated one from the Alexandria database"}, "ground_state": {"method": "r²SCAN", "program": "our DFT code", "energy_above_hull_meV_per_atom": 13, "magnetic_order": "none"}, "notes_on_the_results": {"notes": ["The remaining notes are on the crystal's structure and ground state.", "Another structure of this formula, one built by analogy with a form of Sr₃Au₈Sn₃, in space group Pnnm, lies 7 meV per atom below the crystal."]}, "run_times": {"this_property": ["Our DFT code, r²SCAN single point with Bader charges (14 atoms, 288 k-points): 33 s on 16 vCPUs (Intel Xeon)."]}}